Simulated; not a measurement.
{"formula": "TiMoSi", "space_group": "Pnma", "property": "optical response and colour of a metal", "method": {"name": "r²SCAN", "program": "dft", "known_error": "In our tests on 21 metals, its reflectance near 633 nm missed the measured one by 4 percentage points in the median, but by 19 to 28 in copper, TiN and AuAl₂, and in an earlier test by 38 in VN."}, "notes": ["The spectrum is that of independent particles, without local fields or spin–orbit coupling. The free electrons' damping isn't calculated, but taken as 0.1 eV. The transitions between bands are smeared by 0.1 eV, and their lifetimes, which would smooth peaks and dips, are left out.", "A reflectance is a flat surface's at normal incidence, and the colour is that of its mirror reflection in daylight. They and ε are means over polarisations. The film is free-standing and has that mean ε, and the sunlight is AM1.5G. The sphere is far smaller than the wavelength, and a value for a range is a mean over photon energy. The dip is the lowest clear local minimum from 390 to 750 nm, and its place is only rough.", "The lowest plasmon is taken as the first energy at which ε₁ rises through zero with an ε₂ under 2, or under 5 if that zero is sharp. The strongest peak of energy loss can lie far higher. Over 8 eV ε₁ often grazes zero, so the plasmon can be many eV wide, and another zero could have counted. Its energy hasn't been tested against measurement."], "values": {"unscreened_plasma_energy_of_free_electrons_eV": 3.21, "least_unscreened_plasma_energy_over_polarisations_eV": 2.93, "polarisation_of_plasmon_and_onset": "along a", "lowest_plasmon_eV": 20.43, "interband_onset_eV": null, "reflectance_percent": {"450 nm": 50, "550 nm": 55, "633 nm": 56, "650 nm": 55}, "permittivity_at_633_nm": {"ε1": 6.7, "ε2": 28}, "dip_in_reflectance": {"wavelength_nm": 430, "reflectance_percent": 50}, "interband_ε2": {"0.5 eV": 66, "0.75 eV": 41, "1 eV": 33, "1.25 eV": 28, "1.5 eV": 25, "2 eV": 28, "3 eV": 19, "5 eV": 8.5}, "colour_CIELAB": {"L*": 79, "a*": 0, "b*": 5, "C*": 5}, "sunlight_absorbed_by_an_opaque_piece_percent": 43, "daylight_through_a_10_nm_film_percent": 18, "width_of_hyperbolic_range_eV": 0.0, "absorption_of_a_small_sphere_in_water_um2_per_um3": {"400 to 700 nm": 11, "700 to 1350 nm": 4.4}, "mean_interband_ε2_from_800_to_2500_nm": 36}, "structure": {"cell": {"a": 6.724, "b": 3.352, "c": 8.053}, "sites": [["Ti", "4c", 0.0476, 0.25, 0.1678], ["Mo", "4c", 0.1354, 0.25, 0.5647], ["Si", "4c", 0.2487, 0.25, 0.8617]], "relaxed_in": "r²SCAN", "starting_structure": "a calculated one from the Alexandria database"}, "ground_state": {"method": "r²SCAN", "program": "dft", "energy_above_hull_meV_per_atom": 0, "magnetic_order": "none"}, "notes_on_the_results": {"notes": ["The free electrons' plasma energy is 3.21 eV (3.5 along a, 2.9 along b and 3.2 along c). The plasmon is given for light polarised along a, where the crystal conducts best. That polarisation's ε₁ first rises through zero at 1.05 eV, but with an ε₂ of 34 that is too damped to count as a plasmon. The lowest zero that is sharp, or has little loss, is the plasmon at 20.43 eV.", "For light polarised along a, the ε₂ of the transitions between bands is already over 1 at 0.3 eV, the lowest energy that is looked at, so no onset is given. A clear window, in which it stays under 1 just above the plasmon, is looked for only where the plasmon lies under 5 eV.", "The absorption of a small sphere of it in water has no strong, clear peak between 0.5 and 5 eV, but rises to 58 μm² per μm³ by 5 eV. The sphere's plasmon needs ε₁ near −3.5 and a small ε₂.", "From 5.08 eV to 5.80 eV, ε₁ is negative for one polarisation and positive for another, and that is the widest of several such stretches. But to count as hyperbolic it has to be larger in size than ε₂ in both, and no such range is 0.05 eV wide. Within that stretch it comes nearest at 5.44 eV, where ε is −1.9 + 9.9i along a, −0.74 + 7.8i along b and 1.2 + 9.5i along c."]}, "run_times": {"this_property": ["r²SCAN single point with independent-particle optics (12 atoms, 360 k-points, 180-point k-mesh for the optics, 160 bands, k·p interpolation between the k-points): 75 s on 4 vCPUs (AMD EPYC)."]}}